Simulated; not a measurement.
{"material": "amorphous Pb₅₀Zr₅₀ oxide", "nominal_atomic_percent": {"O": 60.0, "Pb": 20.0, "Zr": 20.0}, "how_its_cells_were_made": "The learned potential PET-MAD-S 1.6 cooled 6 melts of about 100 atoms (starting temperature 3700 to 4400 K) at 82 to 97 K/ps, with its pressure corrected to DFT's, to 45% of their starting temperature, and then to 300 K in a few ps. VASP, in r²SCAN+rVV10 without spin, then relaxed each glass's atoms and volume at 0 K. Springs kept the hot anions from pairing. So fast a quench leaves more disorder than a real glass has, and the composition may really crystallise or unmix.", "cell": "Number 4 of 6. One cell's values scatter about the glass's.", "atoms_in_the_cell": {"O": 60, "Pb": 20, "Zr": 20}, "structure": {"method": "A learned potential's quench, last relaxed in r²SCAN+rVV10 by our DFT code.", "cubic_cell_side_angstrom": 12.139, "positions_angstrom": {"O": [[10.51, 3.95, 3.23], [0.89, 1.89, 3.7], [7.96, 7.12, 7.07], [8.86, 9.6, 10.67], [3.78, 11.14, 6.88], [9.78, 5.23, 8.32], [3.41, 11.16, 0.1], [4.7, 7.61, 10.31], [8.38, 1.08, 9.45], [0.02, 7.18, 8.03], [4.27, 6.38, 3.24], [0.4, 7.1, 0.74], [5.81, 5.69, 8.04], [9.89, 5.0, 0.72], [2.39, 8.89, 10.83], [11.48, 5.35, 5.51], [1.58, 8.24, 5.52], [11.92, 8.59, 10.46], [3.26, 9.79, 4.03], [3.47, 0.48, 2.88], [0.67, 10.91, 11.26], [0.5, 1.28, 9.97], [0.25, 4.1, 8.32], [5.75, 5.18, 0.75], [7.7, 6.89, 0.64], [4.76, 4.91, 10.35], [2.88, 8.82, 1.22], [11.9, 2.83, 5.72], [3.86, 3.16, 2.47], [2.83, 0.15, 9.57], [4.87, 1.94, 7.52], [1.18, 0.54, 6.79], [10.27, 2.06, 7.74], [1.96, 6.32, 9.85], [10.35, 0.06, 11.42], [11.2, 11.41, 8.92], [8.93, 3.82, 5.96], [10.97, 9.63, 0.54], [5.04, 10.42, 2.12], [0.44, 4.22, 11.44], [0.9, 9.96, 2.17], [7.38, 3.61, 8.46], [4.94, 8.7, 5.85], [1.35, 0.22, 1.4], [1.06, 3.93, 2.09], [7.58, 4.88, 10.8], [9.9, 2.91, 10.66], [7.32, 5.2, 2.81], [3.53, 4.54, 7.93], [5.82, 11.66, 4.54], [7.52, 2.81, 0.36], [6.58, 8.3, 3.46], [7.45, 7.29, 9.9], [1.48, 9.9, 7.95], [3.17, 7.9, 7.94], [2.46, 2.14, 0.06], [5.38, 7.82, 0.65], [5.73, 2.29, 10.13], [2.06, 4.58, 4.8], [6.0, 9.96, 11.09]], "Pb": [[7.21, 9.38, 9.19], [11.08, 3.14, 0.68], [5.66, 0.44, 2.47], [2.17, 7.63, 3.37], [9.21, 5.36, 4.32], [11.53, 5.67, 9.72], [11.35, 11.49, 1.74], [1.97, 3.33, 6.75], [3.97, 0.74, 5.63], [1.75, 3.21, 9.99], [6.17, 6.76, 5.88], [4.89, 3.16, 0.16], [5.0, 0.16, 8.96], [10.22, 7.17, 0.03], [8.12, 1.92, 7.03], [11.79, 0.73, 5.23], [7.55, 9.48, 0.49], [4.21, 4.36, 4.26], [1.89, 5.43, 0.49], [11.58, 7.6, 6.01]], "Zr": [[1.08, 11.81, 8.51], [6.02, 6.73, 2.3], [2.18, 2.09, 2.14], [5.34, 9.77, 4.09], [3.76, 6.26, 9.01], [1.32, 8.23, 9.14], [4.19, 9.15, 11.75], [7.87, 5.83, 8.55], [0.19, 3.93, 4.0], [1.97, 0.25, 11.5], [10.71, 3.96, 6.99], [10.44, 1.22, 9.7], [7.93, 4.73, 0.89], [5.28, 3.62, 8.61], [10.73, 10.37, 10.7], [6.08, 6.43, 11.25], [7.83, 2.76, 10.46], [0.92, 8.98, 0.24], [3.03, 9.28, 6.46], [2.81, 10.8, 2.15]]}}, "density": {"method": "The volume that VASP's r²SCAN+rVV10 gave after the learned potential's quench.", "known_error": "It was 4% from the measured density (root mean square) in 45 oxide glasses and dense films.", "g_per_cm3": 6.43}, "thermal_conductivity": {"method": "Calculated by the harmonic theory of Allen and Feldman, in r²SCAN+rVV10 without spin, by our plane-wave PAW DFT code. That relaxed the cell's atoms again at its volume, to 0.003 eV/Å, and found its force constants by perturbation theory, at 500 eV and Γ. They were interpolated to 4×4×4 wavevectors, with the long-ranged forces of the Born charges. A mode's diffusivity sums its couplings to the others by the heat flux, and we gave that sum's delta function a Gaussian's standard deviation of 0.92 meV, which is four spacings of the lower half of the modes. The modes have Bose–Einstein statistics, and the structure is frozen at every temperature. Anharmonicity, the long free paths of sound waves, any electrons' heat and a film's interfaces are left out.", "known_error": "It usually reads low, and it failed its check on films. For about 55 bulk oxide glasses at room temperature, it gave a median 0.8 of the measured value, and 0.65 to 1.1 for eight in ten. About a quarter of those were measured as diffusivities, which we multiplied by our own heat capacities. For 19 oxide and nitride films the median was 0.8 too, but that range was 0.5 to 1.6, and it predicted the changes between one laboratory's films no better than assuming none. In–Zn and In–Ga–Zn oxides read 0.45 to 0.75, and no oxide of Hf or Zr could be checked. Other temperatures are nearly unchecked, and the cold values can be much lower still, as Si₃N₄'s was at 100 K.", "at_300_k_w_per_m_k": 0.47, "along_x_y_and_z_at_300_k_w_per_m_k": [0.456, 0.487, 0.467], "by_temperature_w_per_m_k": {"100 K": 0.232, "150 K": 0.322, "200 K": 0.39, "250 K": 0.437, "300 K": 0.47, "400 K": 0.509, "500 K": 0.531, "600 K": 0.543}}, "dielectric_response": {"method": "Perturbation theory in r²SCAN+rVV10 by our DFT code, on a shifted 2×2×2 mesh, with the ions' part from the harmonic modes at Γ. One soft mode can dominate that part in a cell.", "known_error": "These weren't themselves checked against measurements. In 356 oxide cells both constants were a median 2% above those of a method in VASP, whose static constant erred by about 25% against measured oxides. That one was 1.6 to 1.8 times too high for five of nine films with much La or Zr, and only 0.4 to 0.6 of the four highest measured constants, those of Nb₂O₅, SrTa₂O₆, LaLuO₃ and a bismuth borate.", "electronic_dielectric_constant": 4.44, "static_dielectric_constant": 21.1, "mean_born_charges_e": {"O": -2.57, "Pb": 2.86, "Zr": 4.86}}, "run_times": ["r²SCAN+rVV10 relaxation, perturbation theory with a field and Allen–Feldman sums in our DFT code (100 atoms): 957 s on 16 vCPUs (AMD EPYC)."]}